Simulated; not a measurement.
{"stack_from_the_bottom_up": "Rh(111) | Al3Ti(112)", "subject": "The electrical resistance and the adhesion of a clean, sharp join of two conductors, as at the floor of a via in a chip's wiring.", "series": ["Sharp joins with Rh(111) (what changes is the other conductor, and with it the match of the lattices)", "Sharp joins with Al3Ti(112) (what changes is the other conductor, and with it the match of the lattices)"], "method": {"structure": "Plane-wave PAW r²SCAN in our DFT code, at 0 K, with a smooth cutoff centred on 450 eV and no spin–orbit coupling. The slab has 125 atoms and 82 Å², with vacuum beyond it and a dipole correction. Its crystals share one plane lattice, at which each bulk was relaxed along the normal. Each lead's outer planes keep that bulk's spacing, and the upper ones move as one block. The rest was relaxed with 10 k-points in the plane and 0.2 eV of Gaussian smearing, without spin.", "search": "The learned potentials PET-MAD-XS and PET-MAD proposed forms, in 360 relaxations and short anneals. Those varied each crystal's translation and twin, and the number of each lead's atoms at its face (by whole formula units), which come from or go to its bulk. 2 of 2 independent searches ended within 0.01 J/m² of PET-MAD's lowest. r²SCAN relaxed 4 forms, and the lowest that kept both leads' crystals whole is given. The faces, their terminations and orientation, and the repeat were chosen, and not searched. The interfaces were kept sharp, so mixing and reaction weren't tried.", "resistance": "Landauer transmission at zero bias between two semi-infinite perfect crystals, from plane-wave PAW DFT in our DFT code, in r²SCAN, PBEsol and LAK (the meta-GGA of Lebeda, Aschebrock and Kümmel), all on one structure. The junction's potential comes from a slab of 250 atoms, with about 15 Å or more of each crystal, k-points that span 38 Å or more, a Gaussian smearing of 0.1 eV and no search for lower electronic states. Each crystal's potential comes from a bulk run of its own. The plane waves fade out smoothly around 450 eV in r²SCAN, 360 eV in PBEsol and 570 eV in LAK. The conductance per area, G, is averaged over the electrons' energies at 300 K, with the atoms at rest, and is summed over 58 inequivalent k-points in r²SCAN, on a fixed mesh of 14×8. With G₁ and G₂ the perfect crystals' ballistic conductances, the specific resistance is 1/G − (1/G₁ + 1/G₂)/2, a formula that takes the arriving electrons' directions to be randomised. 1 fΩ m² is 10⁻¹⁵ Ω m².", "adhesion": "The work of adhesion parts two materials. A bare lead is left with a perfect, pure face, for which any atoms come from or go to its bulk. Each half keeps the stack's plane lattice, and was shaken and relaxed by r²SCAN, with no search for reconstructions. The energies are single points with 22 k-points and 0.15 eV of smearing, extrapolated to none, each with a search for lower electronic states, which tries other magnetic orders in r²SCAN only. PBEsol and RPBE use r²SCAN's structures, scaled evenly to their own mean volume of the two leads."}, "checks_and_errors": {"resistance": "This method missed its lab check. On sharp joins of 27 pairs of elemental metals, the main method differed from the resistances measured in cold, mostly sputtered multilayers by a factor of 1.8 on average, with 16 too high, and several off by over threefold. A magnet counted by a quarter of the sum of its two spins' resistances. Without the 4 pairs that mix most in those samples the mean factor was 1.6. Where two pairs' measurements differ by over 75%, it ordered them rightly 83% of the time. Through a layer of h-BN it was many orders of magnitude under the one measurement, whose transferred sheet may not have been in clean contact. We found no usable measurement for a conducting liner, a residue or a compound's join. As a second code, SIESTA with TBtrans repeated 88 of our smaller junctions in PBEsol, on the same structures and by the same formula. Of those, 53 had a liner or residue, and 81 were drawn at random. It gave no result on 2 more. It hadn't finished 2 more. Our DFT code's whole resistance differed from SIESTA's by a median 1.9%, and by at most 17%.", "adhesion": "Works of adhesion missed our lab check, on 12 similar pairs, nearly all with Cu. Clean cells at 0 K differed from the measurements, most of which were made hot, by 99% of their size on average (10 too high).", "our_tests_of_these_stacks": "In 12 stacks, longer leads with refined k-points moved the resistance by under 4%, but by 9% through graphene. In eight, denser k-points moved the work by under 1%. Relaxing 4 Å more of each lead moved the work by up to 3%, and the resistance by up to 4% in six joins and by 5, 9 and 21% through three crystalline films. In 12 joins drawn at random, a search of twice the effort from another seed found a form over 0.01 J/m² lower once, by 0.02 J/m². Another orientation can change both values far more. ", "limits": "A real join is often rough, mixed or contaminated. A small repeat has no widely spaced misfit dislocations, and fixes the crystals' orientation and strain."}, "layers_in_r²SCAN": {"lower Rh": {"crystal": "fcc", "surface_cells": 13, "principal_strains_in_the_plane_percent": [2.2, -1.6], "strain_along_the_normal_percent": -0.2}, "upper Al3Ti": {"crystal": "D022", "surface_cells": 3, "principal_strains_in_the_plane_percent": [1.7, -2.1], "strain_along_the_normal_percent": 0.1, "least_angle_between_its_closest_rows_and_those_of_the_crystal_below_deg": 21}, "atoms_added_to_the_lower_and_the_upper_lead's_perfect_face": [0, 0]}, "resistance": {"by_method": {"r²SCAN": {"specific_resistance_fOhm_m2": 1.46, "conductance_per_fOhm_m2": 0.3771, "perfect_crystal's_ballistic_conductance_per_fOhm_m2": {"lower Rh": 2.21, "upper Al3Ti": 0.516}, "percent_of_channels_reflected": {"lower Rh": 82.9, "upper Al3Ti": 26.9}, "percent_that_must_reflect_for_want_of_a_channel_at_the_same_wavevector_of_this_cell": {"lower Rh": 77.0, "upper Al3Ti": 0.0}, "change_in_the_resistance_on_every_other_k_point_percent": 0.4}, "PBEsol": {"specific_resistance_fOhm_m2": 1.44, "conductance_per_fOhm_m2": 0.3785, "perfect_crystal's_ballistic_conductance_per_fOhm_m2": {"lower Rh": 2.19, "upper Al3Ti": 0.513}, "percent_of_channels_reflected": {"lower Rh": 82.8, "upper Al3Ti": 26.2}, "percent_that_must_reflect_for_want_of_a_channel_at_the_same_wavevector_of_this_cell": {"lower Rh": 77.0, "upper Al3Ti": 1.0}, "change_in_the_resistance_on_every_other_k_point_percent": 1.0}, "LAK": {"specific_resistance_fOhm_m2": 1.46, "conductance_per_fOhm_m2": 0.3774, "perfect_crystal's_ballistic_conductance_per_fOhm_m2": {"lower Rh": 2.22, "upper Al3Ti": 0.518}, "percent_of_channels_reflected": {"lower Rh": 83.0, "upper Al3Ti": 27.1}, "percent_that_must_reflect_for_want_of_a_channel_at_the_same_wavevector_of_this_cell": {"lower Rh": 77.0, "upper Al3Ti": 0.0}, "change_in_the_resistance_on_every_other_k_point_percent": 0.3}}, "range_across_methods_as_percent_of_their_mean": 1.4, "what_it_adds_to_a_via_of_10_by_10_nm_in_r²SCAN_ohm": 14.6, "specific_resistance_if_the_join_scattered_every_electron_at_random_from_r²SCAN's_leads_fOhm_m2": 1.2}, "adhesion": {"lower Rh | upper Al3Ti": {"work_of_adhesion_J_m2": {"r²SCAN": 4.34, "PBEsol": 4.53, "RPBE": 3.66}, "work_functions_of_the_parted_faces_in_r²SCAN_eV": {"lower half": 5.13, "upper half": 4.18}}}, "with_copper_for_comparison": {"Cu(111) | Rh(111)": {"specific_resistance_fOhm_m2": {"r²SCAN": 0.422, "PBEsol": 0.427, "LAK": 0.418}, "work_of_adhesion_J_m2": {"r²SCAN": 3.27, "PBEsol": 3.48, "RPBE": 2.46}}, "Cu(111) | Al3Ti(112)": {"specific_resistance_fOhm_m2": {"r²SCAN": 1.34, "PBEsol": 1.35, "LAK": 1.33}, "work_of_adhesion_J_m2": {"r²SCAN": 2.78, "PBEsol": 2.97, "RPBE": 2.19}}}, "bonds_and_charges_in_r²SCAN": {"lower Rh | upper Al3Ti": {"spacing_of_the_two_first_layers_A": 2.11, "their_ranges_of_heights_A": [0.36, 0.19], "pairs_of_the_two_materials": {"Rh-Al": {"shortest_A": 2.36, "within_3.16_A": {"per_nm2": 31.8, "mean_A": 2.64}}, "Rh-Ti": {"shortest_A": 2.28, "within_3.44_A": {"per_nm2": 15.9, "mean_A": 2.93}}}, "atoms_at_the_interface": {"lower Rh": {"Rh": {"atoms": 13, "mean_hirshfeld_moment_muB": -0.02}}, "upper Al3Ti": {"Ti": {"atoms": 3, "mean_hirshfeld_moment_muB": -0.01}, "Al": {"atoms": 9, "mean_hirshfeld_moment_muB": 0.0}}}}, "the leads' deeper relaxed planes": {"lower Rh": {"Rh": {"atoms": 26, "mean_hirshfeld_moment_muB": -0.07}}, "upper Al3Ti": {"Ti": {"atoms": 6, "mean_hirshfeld_moment_muB": 0.0}, "Al": {"atoms": 18, "mean_hirshfeld_moment_muB": 0.0}}}}, "notes": ["r²SCAN found moments of up to 0.6 μB in the stack, 0.5 μB in the lower half and 0.6 μB in the upper half, counting the slab's far faces. The other methods' single points lost them, so those moments may be an artefact of r²SCAN."], "structure": {"about": "The relaxed slab. Its first 26 atoms and its next 24 are perfect crystal, which the lower and the upper lead continue.", "cell_A": [[7.2597, 0.0, 0.0], [2.7558, 11.2626, 0.0], [0.0, 0.0, 34.0]], "atoms_A": [["Rh", 3.099, 4.606, 8.691], ["Rh", 2.618, 7.205, 8.691], ["Rh", 9.397, 9.804, 8.691], ["Rh", 6.16, 1.14, 8.691], ["Rh", 5.679, 3.74, 8.691], ["Rh", 5.198, 6.339, 8.691], ["Rh", 4.717, 8.938, 8.691], ["Rh", 1.481, 0.274, 8.691], ["Rh", 1.0, 2.873, 8.691], ["Rh", 7.779, 5.472, 8.691], ["Rh", 7.298, 8.071, 8.691], ["Rh", 6.817, 10.67, 8.691], ["Rh", 3.58, 2.007, 8.691], ["Rh", 2.059, 5.757, 6.5], ["Rh", 8.838, 8.356, 6.5], ["Rh", 8.357, 10.956, 6.5], ["Rh", 5.12, 2.292, 6.5], ["Rh", 4.639, 4.891, 6.5], ["Rh", 4.158, 7.49, 6.5], ["Rh", 3.677, 10.089, 6.5], ["Rh", 0.441, 1.426, 6.5], ["Rh", 7.219, 4.025, 6.5], ["Rh", 6.738, 6.624, 6.5], ["Rh", 6.257, 9.223, 6.5], ["Rh", 3.021, 0.559, 6.5], ["Rh", 2.54, 3.158, 6.5], ["Ti", 2.468, 6.473, 24.265], ["Ti", 5.807, 10.227, 24.265], ["Ti", 6.39, 2.719, 24.265], ["Al", 7.767, 8.35, 24.265], ["Al", 1.09, 0.842, 24.265], ["Al", 4.429, 4.596, 24.265], ["Al", 3.161, 9.29, 24.262], ["Al", 3.743, 1.782, 24.262], ["Al", 7.082, 5.536, 24.262], ["Al", 8.453, 11.164, 24.267], ["Al", 1.776, 3.656, 24.267], ["Al", 5.115, 7.41, 24.267], ["Ti", 6.831, 7.261, 26.554], ["Ti", 2.91, 11.015, 26.554], ["Ti", 3.493, 3.507, 26.554], ["Al", 4.871, 9.138, 26.554], ["Al", 5.453, 1.629, 26.554], ["Al", 1.532, 5.384, 26.554], ["Al", 7.524, 10.078, 26.551], ["Al", 0.847, 2.57, 26.551], ["Al", 4.185, 6.324, 26.551], ["Al", 2.8, 0.689, 26.556], ["Al", 6.139, 4.443, 26.556], ["Al", 2.218, 8.198, 26.556], ["Rh", 6.217, 1.101, 15.246], ["Rh", 5.736, 3.717, 15.354], ["Rh", 5.314, 6.304, 15.309], ["Rh", 4.788, 8.876, 15.3], ["Rh", 1.604, 0.261, 15.336], ["Rh", 1.016, 2.833, 15.22], ["Rh", 7.834, 5.495, 15.289], ["Rh", 7.381, 8.102, 15.069], ["Rh", 6.807, 10.674, 15.331], ["Rh", 3.674, 2.072, 15.212], ["Rh", 3.067, 4.604, 15.317], ["Rh", 2.69, 7.242, 15.426], ["Rh", 9.433, 9.849, 15.324], ["Rh", 5.209, 2.309, 13.045], ["Rh", 4.686, 4.894, 13.073], ["Rh", 4.214, 7.478, 13.068], ["Rh", 3.749, 10.096, 13.076], ["Rh", 0.512, 1.411, 13.029], ["Rh", 7.288, 4.036, 13.054], ["Rh", 6.793, 6.63, 13.01], ["Rh", 6.294, 9.244, 13.01], ["Rh", 3.109, 0.588, 13.021], ["Rh", 2.587, 3.183, 13.045], ["Rh", 2.114, 5.789, 13.036], ["Rh", 8.948, 8.378, 13.031], ["Rh", 8.403, 10.962, 13.054], ["Rh", 4.142, 3.454, 10.857], ["Rh", 3.663, 6.052, 10.864], ["Rh", 3.194, 8.649, 10.856], ["Rh", 9.96, 11.241, 10.857], ["Rh", 6.727, 2.591, 10.854], ["Rh", 6.237, 5.182, 10.855], ["Rh", 5.761, 7.782, 10.842], ["Rh", 5.274, 10.392, 10.851], ["Rh", 2.039, 1.723, 10.849], ["Rh", 1.561, 4.325, 10.848], ["Rh", 8.344, 6.925, 10.842], ["Rh", 7.858, 9.522, 10.85], ["Rh", 4.63, 0.858, 10.845], ["Ti", 3.961, 4.065, 17.401], ["Ti", 7.194, 7.817, 17.327], ["Ti", 0.54, 0.41, 17.397], ["Al", 1.962, 5.935, 17.352], ["Al", 5.39, 9.92, 17.39], ["Al", 5.915, 2.28, 17.365], ["Al", 4.517, 7.029, 17.421], ["Al", 8.052, 10.746, 17.375], ["Al", 1.346, 3.269, 17.52], ["Al", 2.695, 8.832, 17.437], ["Al", 3.23, 1.292, 17.419], ["Al", 6.533, 5.097, 17.371], ["Ti", 8.256, 4.913, 19.691], ["Ti", 4.35, 8.676, 19.666], ["Ti", 4.943, 1.145, 19.677], ["Al", 6.29, 6.784, 19.685], ["Al", 9.653, 10.539, 19.711], ["Al", 2.982, 3.022, 19.719], ["Al", 8.959, 7.712, 19.66], ["Al", 2.283, 0.228, 19.694], ["Al", 5.627, 3.97, 19.699], ["Al", 7.005, 9.596, 19.658], ["Al", 7.572, 2.094, 19.703], ["Al", 3.651, 5.833, 19.68], ["Ti", 5.363, 5.69, 21.965], ["Ti", 8.702, 9.435, 21.956], ["Ti", 2.029, 1.932, 21.97], ["Al", 3.404, 7.565, 21.964], ["Al", 3.991, 0.053, 21.97], ["Al", 7.325, 3.814, 21.979], ["Al", 6.061, 8.503, 21.966], ["Al", 6.647, 0.991, 21.98], ["Al", 2.724, 4.748, 21.977], ["Al", 4.088, 10.38, 21.981], ["Al", 4.674, 2.872, 21.985], ["Al", 8.004, 6.632, 21.973]]}, "run_times": ["r²SCAN relaxation of a bulk crystal, in our DFT code (1 atoms): 4 s on 8 vCPUs (AMD EPYC).", "r²SCAN relaxation of a bulk crystal, in our DFT code (4 atoms): 20 s on 16 vCPUs (Intel Xeon).", "r²SCAN relaxation of the bulk crystals on their common plane lattice, in our DFT code (4 atoms): 59 s on 16 vCPUs (AMD EPYC).", "search for the stack's forms with the learned potentials PET-MAD-XS and PET-MAD, 2 runs (125 atoms): 747 to 835 s each on 16 vCPUs (AMD EPYC).", "r²SCAN relaxation of the stack, in our DFT code, 4 runs (123 to 125 atoms): 470 to 877 s each on 16 vCPUs (AMD EPYC, Intel Xeon).", "r²SCAN single point of a strained bulk crystal, in our DFT code (1 atoms): 80 s on 16 vCPUs (Intel Xeon).", "r²SCAN single point, in our DFT code (125 atoms): 4,041 s on 32 vCPUs (Intel Xeon).", "r²SCAN relaxation of one of the parted halves, in our DFT code, 4 runs (60 to 65 atoms): 42 to 374 s each on 16 vCPUs (AMD EPYC, Intel Xeon, Intel Xeon 6975P-C).", "r²SCAN single point, in our DFT code, 4 runs (60 to 65 atoms): 1,255 to 2,422 s each on 16 vCPUs (AMD EPYC, Intel Xeon).", "PBEsol relaxation of a bulk crystal, in our DFT code (1 atoms): 9 s on 8 vCPUs (AMD EPYC).", "PBEsol relaxation of a bulk crystal, in our DFT code (4 atoms): 31 s on 16 vCPUs (Intel Xeon).", "PBEsol single point, in our DFT code, 2 runs (60 to 65 atoms): 116 to 311 s each on 16 vCPUs (AMD EPYC, Intel Xeon).", "RPBE relaxation of a bulk crystal, in our DFT code (1 atoms): 6 s on 8 vCPUs (AMD EPYC).", "RPBE relaxation of a bulk crystal, in our DFT code (4 atoms): 55 s on 16 vCPUs (Intel Xeon).", "RPBE single point, in our DFT code, 2 runs (60 to 65 atoms): 272 to 540 s each on 16 vCPUs (Intel Xeon).", "PBEsol single point, in our DFT code (125 atoms): 554 s on 32 vCPUs (Intel Xeon).", "RPBE single point, in our DFT code (125 atoms): 445 s on 32 vCPUs (Intel Xeon).", "r²SCAN transmission in our DFT code (250 atoms): 1,607 s on 32 vCPUs (AMD EPYC).", "PBEsol transmission in our DFT code (250 atoms): 1,683 s on 32 vCPUs (AMD EPYC).", "LAK transmission in our DFT code (250 atoms): 4,697 s on 32 vCPUs (AMD EPYC)."]}